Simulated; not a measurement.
{"material": "A free film of polar orthorhombic (Pca2₁) Hf0.5Zr0.5O2 with (011) faces, 8 layers of cations thick, in a 1×2 cell, at its crystal's own lattice, with 1 × (F⁻ added on the polarisation's positive face and O replaced by F on its negative one) in the cell", "series": ["A free film of polar orthorhombic (Pca2₁) Hf0.5Zr0.5O2 with (011) faces, 8 layers of cations thick, in a 1×2 cell, at its crystal's own lattice. What changes is what cancels the polarisation's bound charge.", "A free film of a compound in the phase polar orthorhombic (Pca2₁) with (011) faces, 8 layers of cations thick, in a 1×2 cell, at its crystal's own lattice, with 1 × (F⁻ added on the polarisation's positive face and O replaced by F on its negative one) in the cell. What changes is the compound.", "A free film of polar orthorhombic (Pca2₁) Hf0.5Zr0.5O2 with (011) faces, 8 layers of cations thick, in a 1×2 cell, at its crystal's own lattice, with n × (F⁻ added on the polarisation's positive face and O replaced by F on its negative one) in the cell. What changes is the number n."], "method": "Plane-wave PAW DFT in VASP 6.6.1, with static nuclei and a 600 eV cutoff, on a neutral periodic film of Zr16Hf16O63F2 with 14 Å of vacuum and a dipole correction. It was cut from the crystal's r²SCAN+rVV10 structure (indexed on a cell of 5.248, 5.039 and 5.061 Å at 90.0°, 90.2° and 90.0°), with a face of 5.248 × 14.284 Å at 89.9°. Hf and Zr fill alternate planes, which cross the film. Energies are on a 2×1 k-mesh that is shifted off Γ. Levels are on a 2×1 one with Γ, which can miss a band's edge, and so are HSE06's energies, as differences from r²SCAN+rVV10's. One-shot HSE06 is HSE06's energy and levels on r²SCAN+rVV10's orbitals, without self-consistency. There is no vibrational energy, substrate or electrode. The learned potential PET-MAD, with an electrostatic term of ours, relaxed 1024 arrangements of a face on 2 cuts of the crystal, with the inside held, and then 63 whole films. It also relaxed 3 starts made from the forms that like films take at another thickness or strain, in a smaller cell or in a like compound, or from its own with Hf and Zr exchanged. With steps from PET-MAD, r²SCAN+rVV10 relaxed 6 structures, and this is the lowest that keeps the phase. The others ended +0.06, +0.19, +0.32, +0.39 and +0.45 eV from it. No larger cell was searched, and no other phase unless this film or a like one fell into it. Its cations were cut only as they can be in the face's smallest cell. Every atom was free, with no symmetry. The other functionals' values are single points on that structure and on its crystal's. By our own marks, a film keeps its phase if at most a twentieth of its middle layers' bonds break, as few are new, and as vectors they lie within 0.35 Å of the crystal's on average. A bond that moves by over 1.2 Å counts as broken.", "known_errors": ["We have no measured energy for this sort of ending.", "The crystals' ionisation energies in HSE06, one-shot or self-consistent, against 9 from photoemission on oxides and GaN: 7% off on average (our mark is 10%), and 3 are too large in size; the changes between them are 71% off (mark 50%), and 24 of 27 go the right way. This missed our marks.", "A search with twice the effort, from another seed, found a lower form, by over 0.02 J/m², in 3 of 34 films with an ending or moved ions that keep their phase. The largest gain was 0.09 J/m², or 8% of their mean surface energy.", "The records give the forms so found, but a film with no such start may have missed as much.", "In PBEsol, Quantum ESPRESSO's energies for each area differ from VASP's by 1.1% on average, in 82 of our bare films.", "On average over the 306 of our bare Hf0.5Zr0.5O2 films that had both, one-shot HSE06 differs from self-consistent HSE06 by 0.2% in the energy for each area, +0.05 eV (+0.6%) in the ionisation energy and +0.13 eV (+2.4%) in the gap."], "doubts": ["Some of these results are doubtful; see the notes after them."], "thickness_at_the_crystal's_density_nm": 1.43, "r²SCAN+rVV10_phase": "Of the 162 bonds that its middle has as cut, it has broken 5, and it has made 4 new. As vectors they lie 0.30 Å from the crystal's. The coordination there is 6.4. So it keeps its phase.", "energies": {"about": "The film's energy over that of its crystal and the gases, for the area of its two faces, so it's their mean. The cell takes up 2 HF and gives off 1 H2O, as free molecules at 0 K.", "excess_energy_J_per_m2": {"r²SCAN+rVV10": 1.548, "r²SCAN": 1.289, "PBEsol": 1.199, "LDA": 1.419, "one-shot HSE06": 1.155, "spread_as_percent_of_the_main_value": 25}, "the_compound's_usual_phase": "monoclinic (P2₁/c)", "the_film's_energy_over_that_phase's_crystal_and_the_gases_meV_per_cation": {"r²SCAN+rVV10": 491.3, "r²SCAN": 431.5, "PBEsol": 405.8, "LDA": 458.4, "one-shot HSE06": 404.0}, "its_own_crystal's_part_of_that_meV_per_cation": {"r²SCAN+rVV10": 38.7, "r²SCAN": 54.6, "PBEsol": 55.2, "LDA": 43.3, "one-shot HSE06": 66.1}, "energy_of_the_change_from_the_bare_film_eV": {"for": "each pair of charges", "r²SCAN+rVV10": -4.558, "r²SCAN": -4.571, "PBEsol": -4.24, "LDA": -4.292, "one-shot HSE06": -4.494, "methods_agree_on_the_sign": "yes"}}, "r²SCAN+rVV10_stress": {"about": "The film's stress beyond its crystal's, as the mean of its two faces. It's positive where a face would shrink, and x is along the cell's first axis.", "excess_stress_N_per_m": {"xx": -0.62, "yy": 2.99, "xy": -1.27}}, "r²SCAN+rVV10_polarisation": {"the_crystal's_bound_charge_by_formal_charges": "1.82 e on each face of the cell (39 μC/cm²), positive on the bottom", "opposite_charge_of_the_moved_ions_e": 1, "cations'_mean_shift_against_the_anions_along_x_y_and_the_normal_A": {"in_the_crystal": [0.016, 0.204, -0.203], "in_the_film's_middle": [0.022, 0.134, -0.114]}, "about_that_shift": "The film's is the crystal's, plus the mean change in each middle cation's offset from the centre of the 8 anions that are its nearest in the unstrained crystal.", "that_shift_in_the_middle_along_the_crystal's_as_percent_of_it": 61}, "levels_eV": {"the_top's_vacuum_over_the_bottom's": {"r²SCAN+rVV10": 0.22, "r²SCAN": 0.22, "PBEsol": 0.2, "LDA": 0.2}, "about_the_edges": "Against the vacuum beside each face. The film's own edges are its last filled and first empty levels, wherever in the film they lie. The crystal's edges are those of the bulk, placed by the mean potential at the middle layers' cations, so they leave out surface states and confinement.", "the_film's_own_edges": {"r²SCAN+rVV10": {"top": {"ionisation_energy": 7.13, "electron_affinity": 3.27}, "bottom": {"ionisation_energy": 6.91, "electron_affinity": 3.06}, "gap": 3.85}, "one-shot HSE06": {"top": {"ionisation_energy": 7.87, "electron_affinity": 2.82}, "bottom": {"ionisation_energy": 7.66, "electron_affinity": 2.61}, "gap": 5.05}}, "the_crystal's_edges": {"r²SCAN+rVV10": {"top": {"ionisation_energy": 7.5, "electron_affinity": 2.92}, "bottom": {"ionisation_energy": 7.28, "electron_affinity": 2.71}, "gap": 4.58}, "one-shot HSE06": {"top": {"ionisation_energy": 8.25, "electron_affinity": 2.45}, "bottom": {"ionisation_energy": 8.04, "electron_affinity": 2.24}, "gap": 5.8}}, "change_in_the_crystal's_ionisation_energy_from_the_bare_film_as_the_faces'_mean": {"r²SCAN+rVV10": 1.14, "one-shot HSE06": 1.14, "methods_agree_on_the_sign": "yes"}}, "r²SCAN+rVV10_structure": {"about": "Coordinations are Hoppe's effective ones, with their weighted bond lengths. An anion's charge is Bader's, with its hydrogens'. A face's anions are those down to 1.2 Å under its outer layer of cations.", "space_group_within_0.05_A": "P1", "its_cut_leaves_two_like_faces": false, "the_crystal": {"coordination": 6.8, "bond_A": 2.139, "bader_charge_e": 2.67, "anions": ["8 O on 3 cations at 2.11 Å, -1.33 e", "8 O on 4 cations at 2.18 Å, -1.34 e"]}, "layers_of_cations_from_the_top": {"coordination": [5.2, 6.4, 6.3, 6.4, 6.6, 6.4, 6.5, 5.7], "bond_A": [2.065, 2.129, 2.125, 2.124, 2.133, 2.122, 2.141, 2.098], "bader_charge_e": [2.62, 2.66, 2.67, 2.67, 2.67, 2.66, 2.65, 2.63]}, "spacings_between_them_A": [1.54, 1.951, 1.734, 1.905, 1.628, 2.129, 1.3], "their_changes_from_the_crystal's_percent": [-13.3, 8.8, -2.4, 6.2, -8.4, 18.7, -26.8], "each_face's_anions_and_any_foreign_ones_inside": {"top": ["1 F on 1 cation at 1.92 Å, -0.70 e", "2 O on 2 cations at 2.01 Å, -1.28 e", "6 O on 3 cations at 2.11 Å, -1.31 e"], "bottom": ["1 F on 1 cation at 1.91 Å, -0.70 e", "1 O on 2 cations at 2.00 Å, -1.25 e", "7 O on 3 cations at 2.13 Å, -1.31 e", "1 O on 4 cations at 2.20 Å, -1.36 e"]}, "cell_A": [[5.248, 0.0, 0.0], [0.036, 14.284, 0.0], [0.0, 0.0, 30.4]], "fractional_positions": {"F": "0.4966 0.6117 0.7704; 0.0150 0.9775 0.2296", "O": "0.4688 0.9843 0.7247; 0.2122 0.4703 0.7111; 0.6884 0.4669 0.7086; 0.2162 0.2403 0.7077; 0.7704 0.7726 0.7055; 0.2743 0.7267 0.7047; 0.6922 0.2279 0.7025; 0.0977 0.0947 0.6666; 0.6874 0.6135 0.6567; 0.1496 0.8701 0.6555; 0.1787 0.5966 0.6507; 0.1682 0.3623 0.6458; 0.6226 0.0811 0.6452; 0.6440 0.8874 0.6438; 0.6796 0.3525 0.6426; 0.3067 0.2200 0.6051; 0.3069 0.7370 0.6035; 0.8028 0.4988 0.5932; 0.7978 0.7308 0.5930; 0.8160 0.2024 0.5898; 0.2515 0.9963 0.5895; 0.3197 0.4902 0.5824; 0.7538 0.9838 0.5766; 0.1011 0.3564 0.5455; 0.1234 0.8620 0.5424; 0.1953 0.6274 0.5337; 0.6017 0.3222 0.5305; 0.6931 0.6123 0.5299; 0.2075 0.1214 0.5291; 0.6225 0.8370 0.5270; 0.7072 0.1068 0.5202; 0.2904 0.4843 0.4823; 0.3440 0.9835 0.4819; 0.7988 0.4596 0.4808; 0.2561 0.2468 0.4713; 0.2774 0.7531 0.4709; 0.8469 0.9588 0.4667; 0.7725 0.7361 0.4653; 0.7551 0.2339 0.4641; 0.1345 0.6142 0.4281; 0.1311 0.1121 0.4224; 0.6214 0.5768 0.4165; 0.1984 0.3719 0.4154; 0.7001 0.3627 0.4100; 0.2362 0.8770 0.4092; 0.6380 0.0851 0.4063; 0.7339 0.8583 0.4014; 0.8508 0.6945 0.3624; 0.3238 0.7309 0.3592; 0.3074 0.2369 0.3559; 0.8249 0.4864 0.3553; 0.8053 0.2329 0.3550; 0.3270 0.4878 0.3522; 0.2755 0.0069 0.3489; 0.7719 0.9853 0.3387; 0.1735 0.8643 0.3008; 0.6900 0.8023 0.2990; 0.8024 0.3633 0.2944; 0.2677 0.6110 0.2940; 0.2768 0.3632 0.2925; 0.7907 0.5985 0.2911; 0.8053 0.1273 0.2892; 0.2860 0.1264 0.2870", "Zr": "0.4327 0.5903 0.7092; 0.4370 0.1142 0.6996; 0.9357 0.4830 0.6586; 0.9430 0.9826 0.6353; 0.4360 0.3544 0.5874; 0.4526 0.8616 0.5850; 0.9452 0.7400 0.5296; 0.9467 0.2355 0.5261; 0.4596 0.6195 0.4725; 0.4627 0.1185 0.4651; 0.9641 0.4906 0.4216; 0.9720 0.9890 0.4019; 0.5480 0.3660 0.3445; 0.4844 0.8657 0.3434; 0.0206 0.7264 0.3053; 0.0526 0.2436 0.3021", "Hf": "0.4676 0.8512 0.6998; 0.4423 0.3537 0.6961; 0.9916 0.7280 0.6554; 0.9620 0.2339 0.6526; 0.5085 0.6147 0.5928; 0.5033 0.1096 0.5800; 0.0086 0.5000 0.5370; 0.0132 0.9951 0.5244; 0.4910 0.3658 0.4670; 0.5283 0.8647 0.4618; 0.0332 0.7508 0.4147; 0.0061 0.2504 0.4139; 0.5491 0.6077 0.3446; 0.5445 0.1157 0.3395; 0.0551 0.4888 0.3033; 0.0484 0.0096 0.2903"}}, "notes_on_the_results": {"doubts": ["By formal charges, the crystal's polarisation and any moved ions leave over 11 μC/cm² on each face. So its energy and stress include those of the field and the changed polarisation throughout it, and aren't its faces' own.", "The bare film that its change counts from is only metastable, 0.35 J/m² over one that has left the phase, in r²SCAN+rVV10."]}, "run_times": ["a crystal's r²SCAN+rVV10 relaxation in VASP, with steps from PET-MAD, 5 runs (12 to 24 atoms): 246 to 776 s each on 16 vCPUs (AMD EPYC, Intel Xeon).", "a search of the faces with the learned potential PET-MAD, 6 runs (48 to 97 atoms): 429 to 866 s each on 16 vCPUs (AMD EPYC, Intel Xeon).", "a film's r²SCAN+rVV10 relaxation in VASP, with steps from PET-MAD, 7 runs (97 atoms): 942 to 2,265 s each on 32 vCPUs (AMD EPYC, Intel Xeon).", "relaxations with the learned potential PET-MAD, 4 runs (48 to 97 atoms): 49 to 83 s each on 8 vCPUs (AMD EPYC, Intel Xeon).", "a film's single points in VASP, in r²SCAN+rVV10, r²SCAN, PBEsol and the LDA, with Bader's charges by critic2 (97 atoms): 3,319 s on 32 vCPUs (AMD EPYC).", "a film's one-shot HSE06 single point in VASP, after one in r²SCAN+rVV10 (97 atoms): 1,606 s on 32 vCPUs (Intel Xeon).", "a crystal's single points in VASP, in r²SCAN+rVV10, r²SCAN, PBEsol and the LDA, with Bader's charges by critic2, 3 runs (12 to 24 atoms): 169 to 322 s each on 16 vCPUs (AMD EPYC).", "a crystal's one-shot HSE06 single point in VASP, after one in r²SCAN+rVV10 (24 atoms): 302 s on 16 vCPUs (AMD EPYC).", "a crystal's one-shot HSE06 single point in VASP, after one in r²SCAN+rVV10, 3 runs (12 atoms): 174 to 210 s each on 8 vCPUs (AMD EPYC).", "a film's r²SCAN+rVV10 relaxation in VASP, with steps from PET-MAD, 6 runs (48 atoms): 423 to 2,193 s each on 16 vCPUs (AMD EPYC, Intel Xeon).", "a film's single points in VASP, in r²SCAN+rVV10, r²SCAN, PBEsol and the LDA, with Bader's charges by critic2 (48 atoms): 595 s on 16 vCPUs (Intel Xeon).", "a film's one-shot HSE06 single point in VASP, after one in r²SCAN+rVV10 (48 atoms): 780 s on 16 vCPUs (AMD EPYC).", "a film's HSE06 single point in VASP, after one in r²SCAN+rVV10 (48 atoms): 4,811 s on 32 vCPUs (AMD EPYC).", "a crystal's single points in VASP, in r²SCAN+rVV10, r²SCAN, PBEsol and the LDA, with Bader's charges by critic2 (12 atoms): 135 s on 8 vCPUs (AMD EPYC).", "a crystal's HSE06 single point in VASP, after one in r²SCAN+rVV10 (12 atoms): 1,441 s on 32 vCPUs (AMD EPYC).", "a molecule's r²SCAN+rVV10 relaxation in VASP, and its single points in the other functionals, 2 runs (2 to 3 atoms): 457 to 496 s each on 16 vCPUs (AMD EPYC)."]}